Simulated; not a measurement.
{"formula": "C22H34Co2N2O20", "space_group": "P-1", "property": "band gap and magnetic moments under pressure", "method": {"name": "r²SCAN+rVV10, from cells of slightly less and more volume with the shape and atoms relaxed, at 0 K", "program": "dft", "known_error": "In our tests of r²SCAN on nine mostly stiff crystals without moments, the gap's dE/d ln V was on average 1.0 eV from the measured one and its dE/dP 7 meV per GPa, though a soft crystal's error per GPa can be many times that, and those tests say nothing of a magnet's slopes."}, "notes": ["Its molecules, chains or layers are only weakly bound to one another, so the modulus, and any slope per GPa, is rough.", "The remaining notes are on the crystal's structure and ground state.", "Without a U, the gap in r²SCAN+rVV10 of a compound with moments on an open d shell can be several times too narrow.", "r²SCAN+rVV10 can choose the wrong magnetic order, or give one to a crystal that really has none."], "caution": "The crystal's structure or ground state is in some doubt; see the notes after the results.", "values": {"gap_slope_with_pressure_meV_per_GPa": -48.9, "gap_slope_with_log_volume_eV": 1.05, "least_direct_gap_slope_with_log_volume_eV": 1.04, "log_moment_slope_with_log_volume": -0.03, "hydrostatic_bulk_modulus_GPa": 21.5}, "structure": {"cell": {"a": 6.998, "b": 10.378, "c": 10.466, "alpha": 111.11, "beta": 102.1, "gamma": 89.98}, "sites": [["N", "2i", 0.0184, 0.1439, 0.5186], ["H", "2i", 0.0413, 0.7739, 0.506], ["H", "2i", 0.0893, 0.9916, 0.6898], ["H", "2i", 0.0864, 0.3338, 0.8249], ["H", "2i", 0.1343, 0.8269, 0.3207], ["H", "2i", 0.1559, 0.1791, 0.5886], ["H", "2i", 0.1573, 0.0761, 0.349], ["H", "2i", 0.1616, 0.2959, 0.3073], ["H", "2i", 0.2636, 0.9329, 0.493], ["H", "2i", 0.2649, 0.8332, 0.9059], ["H", "2i", 0.2675, 0.681, 0.6481], ["H", "2i", 0.2917, 0.334, 0.4647], ["H", "2i", 0.3188, 0.977, 0.899], ["H", "2i", 0.3245, 0.6509, 0.4972], ["H", "2i", 0.3291, 0.4446, 0.2653], ["H", "2i", 0.4107, 0.7252, 0.0619], ["H", "2i", 0.4278, 0.9748, 0.1335], ["H", "2i", 0.4378, 0.0901, 0.7691], ["Co", "1a", 0, 0, 0], ["Co", "1g", 0, 0.5, 0.5], ["C", "2i", 0.0493, 0.0341, 0.388], ["C", "2i", 0.1215, 0.9086, 0.4184], ["C", "2i", 0.1197, 0.2358, 0.0307], ["C", "2i", 0.1671, 0.4073, 0.9241], ["C", "2i", 0.1978, 0.3737, 0.0435], ["C", "2i", 0.2081, 0.5656, 0.7992], ["C", "2i", 0.2402, 0.5345, 0.9305], ["C", "2i", 0.3017, 0.4694, 0.1715], ["C", "2i", 0.347, 0.6285, 0.058], ["C", "2i", 0.3774, 0.5969, 0.1791], ["C", "2i", 0.4938, 0.3081, 0.6855], ["O", "2i", 0.0245, 0.1521, 0.913], ["O", "2i", 0.1078, 0.4756, 0.6884], ["O", "2i", 0.148, 0.1988, 0.1363], ["O", "2i", 0.163, 0.3419, 0.4078], ["O", "2i", 0.2155, 0.66, 0.5458], ["O", "2i", 0.2598, 0.9348, 0.9551], ["O", "2i", 0.2844, 0.679, 0.8056], ["O", "2i", 0.3889, 0.2104, 0.688], ["O", "2i", 0.4495, 0.0089, 0.7965], ["O", "2i", 0.4924, 0.3337, 0.5761]], "relaxed_in": "r²SCAN+rVV10", "starting_structure": "a measured one from the Crystallography Open Database"}, "ground_state": {"method": "r²SCAN+rVV10", "program": "dft", "energy_above_hull_meV_per_atom": 109, "band_gap_eV": 1.69, "magnetic_order": "ferromagnetic", "kind_of_order_is_decided_in_this_method": false}, "notes_on_the_results": {"notes": ["With 2% less and more volume (steps of 0.02 in ln V), and the shape and atoms relaxed, in the same magnetic order, the pressure changes by +0.45 and −0.41 GPa, which is a bulk modulus of 21.5 GPa. Each 1% of volume changes a by 0.77%, b by 0.18% and c by −0.02%, and the angles too.", "The r²SCAN+rVV10 gap changes by −22 meV when squeezed and by +20 meV when stretched, so dE/d ln V is 1.05 eV and dE/dP is −48.9 meV per GPa.", "The gap stays direct, so the least direct gap has nearly the same slope.", "The integral of the spin density's size, which is 0.08 μB per atom, changes by +0.05% when squeezed and by −0.05% when stretched, so d ln m/d ln V is −0.03. The net moment doesn't change.", "The remaining notes are on the crystal's structure and ground state.", "The magnetic order is undecided, since the lowest states are too close to rank with confidence."]}, "run_times": {"this_property": ["r²SCAN+rVV10 relaxation in a fixed cell, 9 runs (80 atoms, 72 k-points, spin-polarised): from 2.8 min (4 steps) to 6.5 min (8 steps) on 16 vCPUs (AMD EPYC), summing to 40 min.", "r²SCAN+rVV10 single point with band energies, 3 runs (80 atoms, 72 k-points, spin-polarised): from 83 s (bands at 59 k-points) to 2.8 min (bands at 68 k-points) on 16 vCPUs (AMD EPYC), summing to 6.4 min.", "Together these used 12 vCPU-hours."]}}